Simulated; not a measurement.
{"formula": "HgB4O7", "space_group": "Pmn2_1", "property": "Raman spectrum", "method": {"name": "harmonic modes at Γ, from force constants, Born charges and Raman tensors by perturbation theory in r²SCAN, with Placzek's formula for a powder's areas at 532 nm and 300 K, off resonance", "program": "The DFT code, with our own scripts for the modes, their symmetries and their areas", "known_error": "In our tests on 40 insulators, half of 110 measured Raman lines were met within 1.4%, and nine in ten within 7%; the line of largest area was the one that is measured strongest in 8 of 10 crystals (whose spectra we took from memory), and no efficiency was set against a measured one."}, "notes": ["Strongest means of largest area. Widths aren't calculated, and a narrow line may stand taller.", "Only a few kinds of bond are examined in naming a mode's motion, so it may also stretch others.", "Polar modes are given at their transverse frequencies, with only the Raman area that is scattered within about 15 cm⁻¹ of those. Their longitudinal and oblique waves scatter at other frequencies, and are left out of the lines, the total and the shares.", "The values leave out spin–orbit coupling.", "The remaining notes are on the crystal's structure and ground state.", "The measured crystal that matches it was made under high pressure, and may be only metastable at normal pressure.", "A real form can lie above another if it is made at high pressure or temperature. DFT can also misrank two forms, as r²SCAN puts rutile above anatase, and hcp Co above bcc.", "The gap in r²SCAN is typically 20 to 30% too narrow, by our tests."], "caution": "Some of these results are doubtful; see the notes after them.", "values": {"lines_allowed_by_symmetry": 69, "strongest_line_cm-1": 57, "strongest_line_percent_of_area": 13, "strongest_line_efficiency_1e-9_per_cm_per_sr": 130, "total_efficiency_1e-9_per_cm_per_sr": 990, "lines": [{"frequency_cm-1": 57, "symmetry": "A1", "area_percent_of_strongest": 100, "kinetic_energy_and_motion": "Hg 99%"}, {"frequency_cm-1": 63, "symmetry": "B2", "area_percent_of_strongest": 8, "kinetic_energy_and_motion": "Hg 99%"}, {"frequency_cm-1": 91, "symmetry": "B2", "area_percent_of_strongest": 34, "kinetic_energy_and_motion": "Hg 43%, O 42%, B 15%"}, {"frequency_cm-1": 96, "symmetry": "A2", "area_percent_of_strongest": "<1", "kinetic_energy_and_motion": "Hg 92%"}, {"frequency_cm-1": 100, "symmetry": "A1", "area_percent_of_strongest": 93, "kinetic_energy_and_motion": "Hg 43%, O 43%"}, {"frequency_cm-1": 101, "symmetry": "B1", "area_percent_of_strongest": 31, "kinetic_energy_and_motion": "O 54%, Hg 27%, B 19%"}, {"frequency_cm-1": 123, "symmetry": "B1", "area_percent_of_strongest": 34, "kinetic_energy_and_motion": "O 65%, B 19%, Hg 16%"}, {"frequency_cm-1": 133, "symmetry": "A2", "area_percent_of_strongest": 28, "kinetic_energy_and_motion": "O 70%, B 23%"}, {"frequency_cm-1": 226, "symmetry": "A2", "area_percent_of_strongest": 52, "kinetic_energy_and_motion": "O 91%"}, {"frequency_cm-1": 243, "symmetry": "B1", "area_percent_of_strongest": 34, "kinetic_energy_and_motion": "O 95%"}, {"frequency_cm-1": 256, "symmetry": "B2", "area_percent_of_strongest": "<1", "kinetic_energy_and_motion": "O 96%"}, {"frequency_cm-1": 264, "symmetry": "A1", "area_percent_of_strongest": 17, "kinetic_energy_and_motion": "O 93%"}, {"frequency_cm-1": 286, "symmetry": "B2", "area_percent_of_strongest": 1, "kinetic_energy_and_motion": "O 82%, B 18%"}, {"frequency_cm-1": 292, "symmetry": "A1", "area_percent_of_strongest": 3, "kinetic_energy_and_motion": "O 85%"}, {"frequency_cm-1": 301, "symmetry": "B2", "area_percent_of_strongest": "<1", "kinetic_energy_and_motion": "O 79%, B 20%"}, {"frequency_cm-1": 313, "symmetry": "A2", "area_percent_of_strongest": "<1", "kinetic_energy_and_motion": "O 90%"}, {"frequency_cm-1": 357, "symmetry": "A1", "area_percent_of_strongest": 23, "kinetic_energy_and_motion": "O 91%"}, {"frequency_cm-1": 409, "symmetry": "A2", "area_percent_of_strongest": 9, "kinetic_energy_and_motion": "O 90%"}, {"frequency_cm-1": 444, "symmetry": "A1", "area_percent_of_strongest": 64, "kinetic_energy_and_motion": "O 97%"}, {"frequency_cm-1": 448, "symmetry": "B1", "area_percent_of_strongest": 1, "kinetic_energy_and_motion": "O 79%, B 21%"}, {"frequency_cm-1": 459, "symmetry": "B2", "area_percent_of_strongest": "<1", "kinetic_energy_and_motion": "O 87%"}, {"frequency_cm-1": 489, "symmetry": "A1", "area_percent_of_strongest": 6, "kinetic_energy_and_motion": "O 86%"}, {"frequency_cm-1": 491, "symmetry": "A2", "area_percent_of_strongest": 3, "kinetic_energy_and_motion": "O 62%, B 38%"}, {"frequency_cm-1": 499, "symmetry": "B1", "area_percent_of_strongest": "<1", "kinetic_energy_and_motion": "O 94%"}, {"frequency_cm-1": 505, "symmetry": "B2", "area_percent_of_strongest": 2, "kinetic_energy_and_motion": "O 95%"}, {"frequency_cm-1": 530, "symmetry": "A2", "area_percent_of_strongest": "<1", "kinetic_energy_and_motion": "O 70%, B 30%"}, {"frequency_cm-1": 555, "symmetry": "B2", "area_percent_of_strongest": "<1", "kinetic_energy_and_motion": "O 95%"}, {"frequency_cm-1": 572, "symmetry": "A1", "area_percent_of_strongest": 13, "kinetic_energy_and_motion": "O 76%, B 24%"}, {"frequency_cm-1": 593, "symmetry": "B1", "area_percent_of_strongest": 8, "kinetic_energy_and_motion": "O 90%"}, {"frequency_cm-1": 611, "symmetry": "A2", "area_percent_of_strongest": "<1", "kinetic_energy_and_motion": "O 67%, B 33%"}, {"frequency_cm-1": 619, "symmetry": "B2", "area_percent_of_strongest": "<1", "kinetic_energy_and_motion": "O 89%"}, {"frequency_cm-1": 631, "symmetry": "A1", "area_percent_of_strongest": 56, "kinetic_energy_and_motion": "O 82%, B 18%"}, {"frequency_cm-1": 644, "symmetry": "B1", "area_percent_of_strongest": "<1", "kinetic_energy_and_motion": "B 64%, O 36%"}, {"frequency_cm-1": 655, "symmetry": "A1", "area_percent_of_strongest": "<1", "kinetic_energy_and_motion": "O 58%, B 42%"}, {"frequency_cm-1": 662, "symmetry": "B1", "area_percent_of_strongest": "<1", "kinetic_energy_and_motion": "O 63%, B 37%"}, {"frequency_cm-1": 664, "symmetry": "A2", "area_percent_of_strongest": "<1", "kinetic_energy_and_motion": "B 59%, O 41%"}, {"frequency_cm-1": 731, "symmetry": "A1", "area_percent_of_strongest": 1, "kinetic_energy_and_motion": "B 63%, O 37%; stretches B–O"}, {"frequency_cm-1": 739, "symmetry": "A2", "area_percent_of_strongest": "<1", "kinetic_energy_and_motion": "O 67%, B 33%"}, {"frequency_cm-1": 739, "symmetry": "B2", "area_percent_of_strongest": 1, "kinetic_energy_and_motion": "B 55%, O 45%"}, {"frequency_cm-1": 772, "symmetry": "A2", "area_percent_of_strongest": 2, "kinetic_energy_and_motion": "O 56%, B 44%; stretches B–O"}, {"frequency_cm-1": 773, "symmetry": "A1", "area_percent_of_strongest": 2, "kinetic_energy_and_motion": "O 57%, B 43%; stretches B–O"}, {"frequency_cm-1": 801, "symmetry": "B1", "area_percent_of_strongest": 1, "kinetic_energy_and_motion": "O 73%, B 27%"}, {"frequency_cm-1": 808, "symmetry": "B2", "area_percent_of_strongest": "<1", "kinetic_energy_and_motion": "O 67%, B 33%"}, {"frequency_cm-1": 816, "symmetry": "A2", "area_percent_of_strongest": "<1", "kinetic_energy_and_motion": "O 83%, B 17%; stretches B–O"}, {"frequency_cm-1": 820, "symmetry": "B1", "area_percent_of_strongest": 1, "kinetic_energy_and_motion": "O 63%, B 37%; stretches B–O"}, {"frequency_cm-1": 824, "symmetry": "A1", "area_percent_of_strongest": 2, "kinetic_energy_and_motion": "O 86%"}, {"frequency_cm-1": 833, "symmetry": "B2", "area_percent_of_strongest": "<1", "kinetic_energy_and_motion": "O 79%, B 21%; stretches B–O"}, {"frequency_cm-1": 893, "symmetry": "B1", "area_percent_of_strongest": 4, "kinetic_energy_and_motion": "O 62%, B 38%; stretches B–O"}, {"frequency_cm-1": 895, "symmetry": "A1", "area_percent_of_strongest": 22, "kinetic_energy_and_motion": "O 54%, B 46%; stretches B–O"}, {"frequency_cm-1": 904, "symmetry": "B2", "area_percent_of_strongest": 3, "kinetic_energy_and_motion": "O 69%, B 31%; stretches B–O"}, {"frequency_cm-1": 913, "symmetry": "B1", "area_percent_of_strongest": 5, "kinetic_energy_and_motion": "B 69%, O 31%; stretches B–O"}, {"frequency_cm-1": 928, "symmetry": "A2", "area_percent_of_strongest": 11, "kinetic_energy_and_motion": "B 63%, O 37%; stretches B–O"}, {"frequency_cm-1": 943, "symmetry": "B2", "area_percent_of_strongest": 1, "kinetic_energy_and_motion": "B 67%, O 33%; stretches B–O"}, {"frequency_cm-1": 972, "symmetry": "B2", "area_percent_of_strongest": 2, "kinetic_energy_and_motion": "B 88%; stretches B–O"}, {"frequency_cm-1": 983, "symmetry": "B1", "area_percent_of_strongest": 4, "kinetic_energy_and_motion": "B 81%, O 19%; stretches B–O"}, {"frequency_cm-1": 984, "symmetry": "A2", "area_percent_of_strongest": 3, "kinetic_energy_and_motion": "B 79%, O 21%; stretches B–O"}, {"frequency_cm-1": 989, "symmetry": "A1", "area_percent_of_strongest": 12, "kinetic_energy_and_motion": "B 68%, O 32%; stretches B–O"}, {"frequency_cm-1": 1021, "symmetry": "A1", "area_percent_of_strongest": 19, "kinetic_energy_and_motion": "B 86%; stretches B–O"}, {"frequency_cm-1": 1029, "symmetry": "A2", "area_percent_of_strongest": "<1", "kinetic_energy_and_motion": "B 53%, O 47%; stretches B–O"}, {"frequency_cm-1": 1035, "symmetry": "B1", "area_percent_of_strongest": 1, "kinetic_energy_and_motion": "B 54%, O 46%; stretches B–O"}, {"frequency_cm-1": 1047, "symmetry": "B2", "area_percent_of_strongest": 4, "kinetic_energy_and_motion": "B 55%, O 45%; stretches B–O"}, {"frequency_cm-1": 1048, "symmetry": "B2", "area_percent_of_strongest": 11, "kinetic_energy_and_motion": "B 81%, O 19%; stretches B–O"}, {"frequency_cm-1": 1054, "symmetry": "B1", "area_percent_of_strongest": 1, "kinetic_energy_and_motion": "O 53%, B 46%; stretches B–O"}, {"frequency_cm-1": 1066, "symmetry": "A1", "area_percent_of_strongest": 33, "kinetic_energy_and_motion": "B 72%, O 28%; stretches B–O"}, {"frequency_cm-1": 1080, "symmetry": "A2", "area_percent_of_strongest": 4, "kinetic_energy_and_motion": "O 55%, B 45%; stretches B–O"}, {"frequency_cm-1": 1140, "symmetry": "A1", "area_percent_of_strongest": 4, "kinetic_energy_and_motion": "B 52%, O 48%; stretches B–O"}, {"frequency_cm-1": 1167, "symmetry": "A2", "area_percent_of_strongest": "<1", "kinetic_energy_and_motion": "B 53%, O 47%; stretches B–O"}, {"frequency_cm-1": 1175, "symmetry": "B1", "area_percent_of_strongest": 2, "kinetic_energy_and_motion": "B 56%, O 44%; stretches B–O"}, {"frequency_cm-1": 1309, "symmetry": "B2", "area_percent_of_strongest": 2, "kinetic_energy_and_motion": "B 67%, O 33%; stretches B–O"}], "optical_modes_by_where_symmetry_allows_them": {"Raman": "17A2", "Raman and infrared": "18A1 + 16B1 + 18B2"}, "mean_electronic_permittivity": 3.98}, "structure": {"cell": {"a": 10.678, "b": 4.39, "c": 4.193}, "sites": [["Hg", "2a", 0, 0.1805, 0], ["B", "4b", 0.1204, 0.6734, 0.4933], ["B", "4b", 0.249, 0.8258, 0.9717], ["O", "2a", 0, 0.7742, 0.3846], ["O", "4b", 0.1343, 0.7287, 0.8321], ["O", "4b", 0.1398, 0.3535, 0.4192], ["O", "4b", 0.2227, 0.8646, 0.3283]], "relaxed_in": "r²SCAN", "starting_structure": "a measured one from the Crystallography Open Database"}, "ground_state": {"method": "r²SCAN", "program": "dft", "energy_above_hull_meV_per_atom": 34, "magnetic_order": "none"}, "notes_on_the_results": {"notes": ["The line at 100 cm⁻¹ is 93% as strong as the strongest, so a small error could make them change places.", "For the three strongest lines, the sites with at least 15% of the kinetic energy are: Hg (99%) in the A1 line at 57 cm⁻¹; Hg (43%) in the A1 line at 100 cm⁻¹; O4 (51%) and O2 (31%) in the A1 line at 444 cm⁻¹. An element's sites are numbered in the structure's order.", "With a least direct gap of only 2.58 eV in r²SCAN, the Raman strengths are rough, and in our test a gap of 1.2 eV gave ZnO the wrong strongest line. They grow fast as a gap narrows, so any error in the gap shows in them, and a laser of 2.33 eV that is near the real gap, or above it, gives other strengths, by resonance.", "A separate calculation of its harmonic spectrum, by frozen waves, found no imaginary mode at its own wavevectors.", "The remaining notes are on the crystal's structure and ground state.", "The crystal lies 34 meV per atom above another structure of this formula, one from the Materials Project in space group Pbca."]}, "run_times": {"this_property": ["r²SCAN DFPT Γ-point phonons, permittivity and Born charges with their ground state (24 atoms, 80 k-points, further k-points of its own for the field's response): 72 s on 16 vCPUs (AMD EPYC).", "r²SCAN DFPT Raman tensors and χ⁽²⁾ with their ground state (24 atoms, 108 k-points, further k-points of its own for the field's response): 5.3 min on 16 vCPUs (Intel Xeon).", "Together these used 1.7 vCPU-hours."]}}